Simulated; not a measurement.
{"material": "amorphous Al₀.₇Si₀.₃O₁.₆₅ on 4H-SiC", "family": "amorphous insulators on GaN and silicon carbide", "design": {"channel": "4H-SiC", "host": "Al", "guest": "Si", "share": 0.3, "nitrogen": 0}, "what": "one cell of amorphous Al₀.₇Si₀.₃O₁.₆₅", "formula": "Al32O76Si14", "method": "Quenched from the melt with the learned potential PET-MAD, which also gave the vibrations, and relaxed with its cell in r²SCAN (our DFT code). The gap with vibrations is from one snapshot, so its difference from the gap at rest is noisy. A gap is at Γ. It passes over one filled level for every 20 anions, and up to as many empty ones that are spread over fewer than ten atoms. Our DFT code is version 0.2.0, and VASP is version 6.6.1, in our patched build r10. PET-MAD gives forces in two ways, as the gradient of its energy and by a quicker direct prediction, which needn't agree with it. This cell was quenched with the gradient, and the glasses in the method's own check against measurements with the direct forces. The optical permittivity is from r²SCAN in VASP.", "check_against_measurements": {"summary": "Barriers for holes were compared with 18 photoemission values from three groups, mostly of simple oxides on GaN. A change of insulator within one group's values was 0.63 eV off, against 1.03 eV for predicting no change, but among the metal oxides alone it was hardly better than predicting no change. Barriers for electrons failed the same check (1.6 eV off, no better than no change), and oxynitrides, the interface's own dipole and the other properties are unchecked.", "properties": {"barrier for holes": {"bar": "missed, with an error in a change of 0.63 eV, where 0.5 was allowed and predicting no change gives 1.03", "least_change_taken_as_resolved": "0.65 eV"}}, "failed": {"barrier for electrons": "an error in a change of 1.63 eV, against a bar of 0.50 and 1.60 for predicting no change"}}, "known_limit": "Against 12 measured cases on GaN and SiC, ten of this method's conduction edges were within about 0.8 eV, as often high as low. MgO's was about 3 eV too low, and that of an oxide of Al and Ti 1.5 eV too high. So a change in the barrier for electrons between insulators was no better than predicting none.", "caveats": ["By our own rule, a cell is partly crystallised if its cations' strongest Bragg peak is over half a perfect crystal's. Glassy ones have 0.15 to 0.4 of it, and some lie between.", "The hybrid's gaps of these glasses can miss those of real films by about 2 eV either way. Silica's is 9.9 eV against a measured 8.9 (Afanas'ev and Stesmans, 2000), and MgO's barriers on GaN are 2.3 eV for holes and 0.1 for electrons, against a measured 1.2 and 2.8 (Supardan and colleagues, 2019)."], "quench_ps": 14.1, "partly_crystallised": false, "density_g_cm3": 2.536, "optical_permittivity_zz": 2.393, "gap_ev": {"r2scan": 4.45, "hse06": 5.548, "dielectric_dependent_pbe0": 7.998, "dielectric_dependent_pbe0_with_vibrations": 7.659}, "cations": {"Al": {"anions_around": 4.156, "median_bond_angstrom": 1.778}, "Si": {"anions_around": 4.0, "median_bond_angstrom": 1.618}}, "largest_force_left_ev_angstrom": 0.02, "structure_from_learned_potential": {"lattice_angstrom": [[11.776, 0.0, 0.0], [0.0, 11.776, 0.0], [0.0, 0.0, 11.776]], "sites_fractional": [["O", 0.2786, 0.4544, 0.1216], ["O", 0.2098, 0.3904, 0.5677], ["O", 0.404, 0.4753, 0.4491], ["O", 0.623, 0.4394, 0.3072], ["Al", 0.553, 0.4891, 0.4339], ["O", 0.4858, 0.6961, 0.9881], ["Al", 0.1979, 0.2407, 0.6118], ["O", 0.7769, 0.0879, 0.8501], ["Al", 0.3683, 0.22, 0.7973], ["O", 0.5667, 0.8395, 0.5008], ["O", 0.6638, 0.7916, 0.3014], ["O", 0.5753, 0.5259, 0.8071], ["Al", 0.8331, 0.7815, 0.8761], ["O", 0.2602, 0.8724, 0.0662], ["Al", 0.3591, 0.656, 0.9356], ["O", 0.2472, 0.0661, 0.9348], ["Al", 0.576, 0.3296, 0.2124], ["Al", 0.3685, 0.3948, 0.5789], ["Al", 0.1605, 0.0604, 0.8112], ["Al", 0.4289, 0.8732, 0.5357], ["Si", 0.6148, 0.7276, 0.0143], ["O", 0.0197, 0.3844, 0.4453], ["Si", 0.9545, 0.3357, 0.7246], ["Al", 0.0646, 0.0815, 0.4172], ["O", 0.9945, 0.0308, 0.1184], ["Al", 0.3221, 0.1217, 0.4663], ["Si", 0.8123, 0.3011, 0.1172], ["O", 0.1552, 0.5708, 0.4584], ["Al", 0.8626, 0.6275, 0.4489], ["O", 0.9876, 0.4676, 0.7473], ["O", 0.9393, 0.2688, 0.1369], ["Al", 0.2093, 0.2495, 0.2723], ["O", 0.7027, 0.7261, 0.9073], ["O", 0.3107, 0.7121, 0.802], ["O", 0.4186, 0.887, 0.6825], ["O", 0.2276, 0.1863, 0.7477], ["Si", 0.908, 0.5764, 0.7167], ["Al", 0.3771, 0.625, 0.4043], ["O", 0.3724, 0.9895, 0.471], ["O", 0.5354, 0.6372, 0.4053], ["O", 0.0998, 0.582, 0.2042], ["O", 0.3508, 0.2416, 0.5493], ["Si", 0.6951, 0.4688, 0.8164], ["Al", 0.184, 0.8024, 0.7759], ["O", 0.023, 0.071, 0.8579], ["O", 0.7752, 0.5209, 0.7033], ["O", 0.5003, 0.3698, 0.0998], ["O", 0.0823, 0.1709, 0.3003], ["O", 0.3793, 0.0876, 0.0976], ["O", 0.3138, 0.6245, 0.2716], ["O", 0.0613, 0.7802, 0.1153], ["Al", 0.2797, 0.1759, 0.0271], ["Si", 0.2327, 0.5723, 0.1737], ["O", 0.7488, 0.2629, 0.0072], ["O", 0.9355, 0.137, 0.4759], ["O", 0.162, 0.7132, 0.6489], ["O", 0.7137, 0.1397, 0.41], ["O", 0.6006, 0.4226, 0.5549], ["O", 0.911, 0.6804, 0.7993], ["Si", 0.4741, 0.9658, 0.78], ["Si", 0.6762, 0.136, 0.2814], ["Al", 0.3798, 0.4062, 0.0252], ["Si", 0.1697, 0.7788, 0.0318], ["O", 0.7983, 0.4774, 0.4469], ["Si", 0.7813, 0.557, 0.0497], ["O", 0.1204, 0.7816, 0.906], ["Al", 0.4396, 0.4801, 0.7807], ["O", 0.3729, 0.5389, 0.6601], ["O", 0.3218, 0.1588, 0.3164], ["O", 0.7071, 0.0266, 0.2116], ["O", 0.9132, 0.2786, 0.8362], ["O", 0.8426, 0.9237, 0.437], ["O", 0.89, 0.8807, 0.9812], ["O", 0.8335, 0.9035, 0.7803], ["O", 0.7729, 0.4947, 0.9271], ["O", 0.3454, 0.2792, 0.9432], ["Al", 0.3469, 0.9698, 0.003], ["Al", 0.0773, 0.6696, 0.5352], ["Al", 0.7702, 0.4883, 0.2973], ["Al", 0.9047, 0.9996, 0.8864], ["O", 0.4371, 0.9196, 0.9032], ["O", 0.9154, 0.8193, 0.2453], ["O", 0.1823, 0.9394, 0.7349], ["Al", 0.619, 0.9003, 0.213], ["Si", 0.6293, 0.7484, 0.424], ["O", 0.2458, 0.6578, 0.0483], ["Al", 0.0382, 0.1618, 0.1558], ["O", 0.0569, 0.9412, 0.3812], ["O", 0.4507, 0.1019, 0.7769], ["Al", 0.974, 0.6637, 0.1905], ["O", 0.6279, 0.845, 0.0784], ["O", 0.1721, 0.1334, 0.506], ["O", 0.5431, 0.1876, 0.2646], ["Al", 0.9582, 0.2761, 0.5185], ["Si", 0.148, 0.4337, 0.447], ["O", 0.7933, 0.4426, 0.1455], ["Al", 0.7431, 0.4269, 0.578], ["O", 0.666, 0.6161, 0.0911], ["O", 0.3547, 0.7292, 0.5164], ["Si", 0.7352, 0.998, 0.7454], ["O", 0.9447, 0.6047, 0.5851], ["O", 0.6919, 0.3349, 0.7901], ["O", 0.4897, 0.9545, 0.2547], ["O", 0.3725, 0.507, 0.9116], ["Al", 0.4286, 0.082, 0.239], ["O", 0.7596, 0.0577, 0.6281], ["O", 0.7253, 0.2602, 0.2211], ["O", 0.9811, 0.7402, 0.4387], ["Al", 0.804, 0.0546, 0.4897], ["O", 0.7364, 0.6896, 0.4866], ["O", 0.6123, 0.9504, 0.767], ["Al", 0.7752, 0.2382, 0.8664], ["Al", 0.9572, 0.8922, 0.1164], ["O", 0.1785, 0.2221, 0.1238], ["O", 0.4099, 0.3456, 0.7266], ["O", 0.8735, 0.5984, 0.2961], ["Si", 0.946, 0.8622, 0.3753], ["O", 0.855, 0.3303, 0.6161], ["O", 0.893, 0.6308, 0.0666], ["O", 0.0452, 0.2659, 0.6462], ["O", 0.2122, 0.3779, 0.3407], ["Al", 0.3143, 0.6742, 0.6529]]}, "structure_after_r2scan": {"lattice_angstrom": [[11.841, -0.109, -0.173], [-0.109, 11.63, -0.072], [-0.173, -0.072, 11.761]], "sites_fractional": [["O", 0.2796, 0.4517, 0.1191], ["O", 0.2073, 0.396, 0.5684], ["O", 0.4034, 0.4778, 0.4512], ["O", 0.6228, 0.4423, 0.308], ["Al", 0.5518, 0.4894, 0.4342], ["O", 0.4865, 0.7011, 0.9945], ["Al", 0.1962, 0.2443, 0.611], ["O", 0.7749, 0.0824, 0.8503], ["Al", 0.366, 0.2225, 0.7935], ["O", 0.5742, 0.8418, 0.5032], ["O", 0.6613, 0.7929, 0.3018], ["O", 0.5795, 0.5244, 0.8079], ["Al", 0.8288, 0.7758, 0.8744], ["O", 0.2647, 0.8719, 0.066], ["Al", 0.3575, 0.6599, 0.9438], ["O", 0.2421, 0.0655, 0.935], ["Al", 0.5775, 0.3313, 0.2112], ["Al", 0.3651, 0.4045, 0.5814], ["Al", 0.1577, 0.0599, 0.8079], ["Al", 0.4357, 0.8735, 0.529], ["Si", 0.618, 0.7274, 0.0152], ["O", 0.0183, 0.3808, 0.4419], ["Si", 0.9544, 0.3308, 0.7272], ["Al", 0.0629, 0.0829, 0.4149], ["O", 0.99, 0.0303, 0.111], ["Al", 0.3235, 0.1262, 0.4683], ["Si", 0.8104, 0.2993, 0.1188], ["O", 0.1496, 0.5735, 0.454], ["Al", 0.8657, 0.6254, 0.4521], ["O", 0.9881, 0.4647, 0.7524], ["O", 0.9376, 0.2698, 0.1385], ["Al", 0.2097, 0.2492, 0.2718], ["O", 0.6987, 0.7222, 0.9054], ["O", 0.3087, 0.7184, 0.814], ["O", 0.4153, 0.8645, 0.6798], ["O", 0.224, 0.1885, 0.747], ["Si", 0.9103, 0.5732, 0.7185], ["Al", 0.3778, 0.6264, 0.4046], ["O", 0.386, 0.9989, 0.4773], ["O", 0.5351, 0.6384, 0.4058], ["O", 0.1, 0.5755, 0.201], ["O", 0.3479, 0.2489, 0.5519], ["Si", 0.6965, 0.4647, 0.8144], ["Al", 0.1815, 0.8001, 0.7812], ["O", 0.0195, 0.064, 0.846], ["O", 0.777, 0.5165, 0.7031], ["O", 0.5013, 0.3705, 0.0978], ["O", 0.0827, 0.1696, 0.2975], ["O", 0.378, 0.0933, 0.0974], ["O", 0.3139, 0.6247, 0.271], ["O", 0.0653, 0.781, 0.12], ["Al", 0.2765, 0.1791, 0.0262], ["Si", 0.2317, 0.5692, 0.1724], ["O", 0.7457, 0.2565, 0.0081], ["O", 0.9358, 0.1353, 0.4738], ["O", 0.1721, 0.7182, 0.6486], ["O", 0.7136, 0.1433, 0.416], ["O", 0.602, 0.4201, 0.5524], ["O", 0.9115, 0.678, 0.8027], ["Si", 0.4667, 0.9618, 0.7759], ["Si", 0.6759, 0.1392, 0.2861], ["Al", 0.3808, 0.4082, 0.0234], ["Si", 0.169, 0.7789, 0.0341], ["O", 0.8021, 0.4724, 0.4488], ["Si", 0.7813, 0.5549, 0.0506], ["O", 0.1152, 0.7826, 0.9084], ["Al", 0.4398, 0.4911, 0.7828], ["O", 0.3794, 0.5569, 0.6624], ["O", 0.3225, 0.1593, 0.3172], ["O", 0.7081, 0.0297, 0.2161], ["O", 0.9125, 0.2737, 0.8379], ["O", 0.8426, 0.922, 0.4328], ["O", 0.8902, 0.875, 0.9784], ["O", 0.8242, 0.8961, 0.7782], ["O", 0.7747, 0.4905, 0.9277], ["O", 0.3444, 0.2791, 0.9405], ["Al", 0.3455, 0.973, 0.0011], ["Al", 0.0817, 0.6715, 0.5382], ["Al", 0.7715, 0.485, 0.2995], ["Al", 0.9027, 0.995, 0.885], ["O", 0.4355, 0.9242, 0.9019], ["O", 0.9159, 0.8144, 0.2436], ["O", 0.188, 0.9374, 0.7362], ["Al", 0.6198, 0.9019, 0.2122], ["Si", 0.632, 0.7486, 0.4242], ["O", 0.2432, 0.6567, 0.0501], ["Al", 0.0361, 0.1626, 0.1529], ["O", 0.0567, 0.9409, 0.3785], ["O", 0.4371, 0.097, 0.7637], ["Al", 0.9768, 0.6594, 0.1938], ["O", 0.6394, 0.8475, 0.078], ["O", 0.1737, 0.1331, 0.5047], ["O", 0.5442, 0.1903, 0.2662], ["Al", 0.9552, 0.2767, 0.5183], ["Si", 0.145, 0.4351, 0.4452], ["O", 0.7904, 0.4416, 0.1461], ["Al", 0.7436, 0.4217, 0.5764], ["O", 0.6679, 0.6146, 0.0897], ["O", 0.3566, 0.7355, 0.5092], ["Si", 0.7301, 0.9932, 0.7425], ["O", 0.9492, 0.6039, 0.5892], ["O", 0.6913, 0.3288, 0.7881], ["O", 0.4902, 0.9554, 0.2489], ["O", 0.3754, 0.5115, 0.9141], ["Al", 0.428, 0.0836, 0.2396], ["O", 0.7606, 0.052, 0.6271], ["O", 0.7269, 0.2627, 0.2252], ["O", 0.981, 0.7415, 0.4438], ["Al", 0.8048, 0.0524, 0.4898], ["O", 0.7393, 0.687, 0.4841], ["O", 0.6034, 0.9528, 0.7583], ["Al", 0.7746, 0.2344, 0.8674], ["Al", 0.9572, 0.8876, 0.1152], ["O", 0.1762, 0.2224, 0.122], ["O", 0.4051, 0.3543, 0.729], ["O", 0.8778, 0.5941, 0.2994], ["Si", 0.9455, 0.8603, 0.3747], ["O", 0.8539, 0.3252, 0.6168], ["O", 0.8936, 0.6297, 0.0689], ["O", 0.0445, 0.2664, 0.6464], ["O", 0.2102, 0.3794, 0.3408], ["Al", 0.3329, 0.7031, 0.6595]]}, "run_times": ["r²SCAN and HSE06 on the channel's crystal in our DFT code (8 atoms): 8 s on 16 vCPUs (Intel Xeon).", "melt and quench of the insulator on the channel with PET-MAD, 10 runs (294 atoms): 681 to 2,397 s each on 16 vCPUs (AMD EPYC, Intel Xeon).", "r²SCAN relaxation of the stack in our DFT code, 10 runs (390 atoms): 151 to 297 s each on 16 vCPUs (AMD EPYC, Intel Xeon).", "melt, quench and vibrations of the glass with PET-MAD, on its energy's gradient, 6 runs (122 atoms): 3,114 to 6,176 s each on 4 vCPUs (AMD EPYC, Intel Xeon).", "r²SCAN relaxation of the glass in our DFT code, 6 runs (122 atoms): 150 to 490 s each on 16 vCPUs (AMD EPYC, Intel Xeon).", "levels of the glass in our DFT code, once with HSE06 and twice with dielectric-dependent PBE0, 6 runs (122 atoms): 171 to 415 s each on 16 vCPUs (AMD EPYC, Intel Xeon)."]}